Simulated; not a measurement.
{"material": "amorphous Hf₅₂Al₂₄Zr₂₄ oxide", "family": "amorphous high-κ oxides", "design": {"base": "Hf", "second": "Zr", "second_percent": 24, "third": "Al", "third_percent": 24, "fourth": null, "fourth_percent": 0, "nitrogen": 0}, "nominal_atomic_percent": {"Al": 8.33, "Hf": 18.06, "O": 65.28, "Zr": 8.33}, "method": "One cell of this glass, which learned potentials quenched from the melt and DFT then relaxed. One cell's values scatter about the glass's. Springs kept the hot anions from pairing. So fast a quench leaves more disorder than a real glass has, and the composition may really crystallise or unmix. VASP then calculated the cells in r²SCAN+rVV10 at one k-point, without spin. A cell counts as relaxed if no force is over 0.15 eV/Å. A learned potential proposes how the ions follow a strain or a field, and directions in which it slides are pinned. That can leave one cell's modulus a fifth too high. The moduli are Voigt's averages, an upper bound. Neighbours are counted within 1.32 times the cation's usual distance to its three nearest anions, and their means are over the cations. The mean bond length averages each kind of bond's median. The formation energy is from the elements' crystals and molecules, whose runs had their own cutoff and k-meshes, with no correction. The electrons' responses are plain r²SCAN's. The spectrum is of independent electrons on a finer mesh, with the empty bands raised by HSE06's shift. Tauc's line is fitted where α is 30,000 to 200,000 per cm, and no gap is given where it ends well below the cells' lowest transitions. The index is at 633 nm, from ε∞ in a finite field, with that spectrum's dispersion.", "check_against_measurements": {"summary": "Against measurements on dense films and bulk glasses of oxides and oxynitrides, this method's mean error, and its root-mean-square error in a change, were: density 1% low and 5% (45 cases); Young's modulus 18% low and 21% (29 cases); index 1% high and 3% (34 cases); dielectric constant κ 3% low and 37% (76 cases); Tauc gap 13% low and 23% (31 cases, and 1 with no value). Over amorphous materials of all sorts, they were 1% high and 2% for 50 bond lengths, and 1% high and 13% for 53 coordination numbers. No formation energy or thermal conductivity was compared.", "properties": {"density": {"bar": "met", "least_change_taken_as_resolved": "12%"}, "Young's modulus": {"bar": "missed, with an error in a change of 21% (23% among films), against a bar of 11% and 64% for predicting no change", "least_change_taken_as_resolved": "26%"}, "refractive index": {"bar": "missed, with an error in a change of 4.1% among films, against a bar of 3.5% and 19% for predicting no change", "least_change_taken_as_resolved": "7%"}, "dielectric constant κ": {"bar": "missed, with an error in a change of 37% (45% among films), against a bar of 15% and 90% for predicting no change", "least_change_taken_as_resolved": "57%"}, "Tauc gap": {"bar": "missed, with an error in a change of 23%, against a bar of 9% and 39% for predicting no change", "least_change_taken_as_resolved": "26%"}, "mean bond length": {"bar": "missed, with an error in a change of 2.7% among films, against a bar of 2% and 22% for predicting no change", "least_change_taken_as_resolved": "4%"}, "mean coordination number": {"bar": "missed, with an error in a change of 13% (15% among films), against a bar of 10% and 69% for predicting no change", "least_change_taken_as_resolved": "17%"}}}, "atoms_in_the_cell": {"Al": 8, "Hf": 18, "O": 66, "Zr": 9}, "density_g_per_cm3": 7.078, "youngs_modulus_gpa": 132.597, "mean_coordination": 5.971, "mean_bond_length_angstrom": 2.058, "formation_energy_ev_per_atom": -3.57, "static_dielectric_constant": 18.526, "refractive_index": 2.03, "tauc_gap_ev": 5.36, "bulk_modulus_gpa": 113.746, "shear_modulus_gpa": 50.776, "electronic_dielectric_constant": 4.003, "hse06_gap_between_levels_at_gamma_ev": 4.952, "failures": [], "structure_from_the_learned_potential": {"cubic_cell_side_angstrom": 10.774, "positions_angstrom": {"Al": [[8.701, 10.732, 6.735], [7.669, 5.543, 7.31], [2.489, 0.953, 3.891], [10.765, 3.858, 2.603], [3.952, 1.497, 1.145], [3.643, 3.795, 5.624], [8.101, 3.107, 2.245], [5.103, 6.682, 6.371]], "Hf": [[4.898, 6.934, 3.321], [4.016, 8.55, 9.522], [0.601, 10.389, 8.01], [9.348, 5.172, 10.414], [10.238, 0.198, 2.064], [8.808, 3.276, 5.371], [7.458, 10.634, 3.675], [5.944, 5.701, 0.429], [2.873, 9.165, 2.292], [0.48, 9.739, 4.804], [6.127, 1.555, 6.369], [6.797, 8.652, 8.364], [3.682, 4.983, 8.499], [0.348, 4.522, 7.895], [8.238, 7.879, 1.268], [1.16, 7.356, 10.22], [3.421, 9.448, 6.271], [0.339, 7.071, 2.61]], "O": [[3.135, 2.452, 4.472], [7.809, 6.334, 10.719], [5.437, 7.166, 9.928], [0.774, 0.727, 3.659], [3.927, 4.864, 3.996], [6.501, 3.67, 1.509], [10.1, 7.038, 0.744], [8.353, 1.294, 2.1], [1.624, 0.029, 6.282], [0.853, 5.186, 3.389], [6.579, 6.811, 2.104], [5.852, 1.118, 4.11], [8.977, 4.896, 8.3], [0.516, 8.985, 9.353], [3.088, 0.464, 2.214], [7.525, 2.937, 7.096], [9.882, 2.946, 3.744], [3.957, 3.08, 1.925], [7.248, 9.068, 4.872], [3.659, 5.536, 6.468], [3.376, 1.805, 10.292], [2.534, 7.178, 3.225], [8.478, 5.256, 5.702], [4.7, 8.731, 2.676], [0.057, 6.042, 9.243], [4.921, 8.239, 7.471], [1.4, 1.38, 8.671], [10.031, 9.645, 6.443], [1.594, 6.17, 1.079], [4.3, 5.9, 1.59], [10.36, 3.359, 9.733], [6.224, 6.531, 4.905], [9.22, 9.714, 0.969], [4.033, 7.687, 5.223], [5.921, 5.59, 7.572], [9.579, 0.69, 8.101], [8.096, 1.097, 5.481], [4.862, 4.349, 10.001], [7.024, 9.545, 2.035], [9.045, 7.217, 3.091], [3.251, 3.183, 7.271], [9.44, 10.135, 3.835], [5.414, 1.939, 8.393], [5.548, 9.847, 9.737], [5.639, 1.119, 0.843], [9.378, 4.182, 1.516], [5.352, 3.243, 5.575], [7.66, 3.823, 10.003], [2.837, 6.799, 9.078], [1.09, 5.277, 6.306], [0.283, 7.661, 4.617], [2.776, 8.685, 0.314], [0.758, 9.109, 2.427], [1.828, 8.251, 6.552], [1.331, 3.404, 1.544], [3.006, 9.982, 8.332], [7.355, 3.417, 3.838], [7.846, 7.372, 7.125], [10.158, 3.034, 6.907], [7.118, 10.358, 7.389], [4.405, 0.483, 6.49], [2.718, 9.922, 4.324], [1.974, 4.194, 9.187], [7.682, 1.334, 9.892], [0.411, 1.018, 0.557], [7.797, 8.783, 10.058]], "Zr": [[6.057, 2.643, 10.254], [2.037, 6.725, 5.328], [8.096, 7.29, 4.94], [2.708, 4.839, 2.232], [7.196, 10.517, 0.243], [1.326, 2.456, 10.43], [5.355, 3.024, 3.496], [3.439, 1.325, 8.168], [8.801, 2.563, 8.626]]}}, "structure_relaxed_by_dft": {"cubic_cell_side_angstrom": 10.757, "positions_angstrom": {"Al": [[8.67, 10.692, 6.728], [7.645, 5.489, 7.291], [2.484, 0.957, 3.893], [0.004, 3.851, 2.601], [3.948, 1.496, 1.151], [3.625, 3.799, 5.606], [8.104, 3.108, 2.252], [5.098, 6.676, 6.352]], "Hf": [[4.897, 6.929, 3.311], [4.001, 8.544, 9.505], [0.594, 10.367, 7.987], [9.339, 5.168, 10.391], [10.218, 0.203, 2.067], [8.809, 3.248, 5.361], [7.436, 10.601, 3.674], [5.942, 5.693, 0.426], [2.859, 9.159, 2.289], [0.477, 9.717, 4.797], [6.111, 1.561, 6.376], [6.78, 8.609, 8.371], [3.69, 4.979, 8.47], [0.359, 4.498, 7.886], [8.223, 7.867, 1.268], [1.158, 7.348, 10.204], [3.422, 9.432, 6.254], [0.329, 7.059, 2.602]], "O": [[3.125, 2.465, 4.452], [7.801, 6.327, 10.707], [5.449, 7.173, 9.895], [0.774, 0.72, 3.654], [3.926, 4.874, 3.99], [6.507, 3.678, 1.505], [10.091, 7.034, 0.735], [8.332, 1.287, 2.1], [1.624, 0.043, 6.268], [0.862, 5.178, 3.398], [6.572, 6.799, 2.101], [5.841, 1.114, 4.097], [8.975, 4.878, 8.278], [0.499, 8.967, 9.335], [3.083, 0.469, 2.219], [7.507, 2.971, 7.077], [9.859, 2.921, 3.709], [3.966, 3.084, 1.91], [7.243, 9.056, 4.898], [3.65, 5.542, 6.445], [3.373, 1.789, 10.278], [2.525, 7.181, 3.214], [8.473, 5.235, 5.682], [4.691, 8.728, 2.661], [0.074, 6.015, 9.229], [4.907, 8.221, 7.454], [1.393, 1.381, 8.649], [10.009, 9.615, 6.435], [1.594, 6.164, 1.083], [4.296, 5.903, 1.58], [10.34, 3.348, 9.722], [6.226, 6.533, 4.903], [9.196, 9.703, 0.979], [4.027, 7.68, 5.202], [5.894, 5.567, 7.558], [9.556, 0.683, 8.083], [8.08, 1.099, 5.487], [4.86, 4.353, 9.978], [7.008, 9.515, 2.039], [9.03, 7.199, 3.087], [3.238, 3.187, 7.25], [9.417, 10.123, 3.839], [5.399, 1.945, 8.37], [5.528, 9.842, 9.736], [5.636, 1.125, 0.859], [9.375, 4.188, 1.515], [5.331, 3.241, 5.568], [7.642, 3.833, 9.981], [2.838, 6.788, 9.059], [1.098, 5.26, 6.295], [0.264, 7.639, 4.61], [2.758, 8.671, 0.312], [0.745, 9.092, 2.439], [1.808, 8.257, 6.521], [1.337, 3.401, 1.542], [2.987, 9.962, 8.312], [7.348, 3.409, 3.844], [7.828, 7.329, 7.136], [10.147, 3.013, 6.892], [7.093, 10.33, 7.394], [4.393, 0.48, 6.469], [2.716, 9.911, 4.316], [1.986, 4.177, 9.181], [7.657, 1.337, 9.865], [0.419, 1.01, 0.559], [7.782, 8.769, 10.053]], "Zr": [[6.045, 2.646, 10.242], [2.028, 6.712, 5.307], [8.117, 7.274, 4.951], [2.715, 4.836, 2.227], [7.183, 10.506, 0.251], [1.33, 2.452, 10.412], [5.361, 3.018, 3.493], [3.422, 1.321, 8.146], [8.788, 2.556, 8.607]]}}, "run_times": ["melt and quench on the learned potential PET-MAD-S 1.6 (with VASP's single points, to correct its pressure), 6 runs (98 to 103 atoms): 6,164 to 8,013 s each on 4 vCPUs (AMD EPYC).", "r²SCAN+rVV10 relaxation in VASP, 6 runs (98 to 103 atoms): 296 to 841 s each on 16 vCPUs (AMD EPYC, Intel Xeon).", "r²SCAN response to a field in VASP, 4 runs (98 to 101 atoms): 736 to 2,534 s each on 16 vCPUs (AMD EPYC, Intel Xeon).", "r²SCAN+rVV10 force constants in VASP, 4 runs (98 to 101 atoms): 686 to 895 s each on 16 vCPUs (AMD EPYC).", "r²SCAN+rVV10 elastic constants in VASP, 6 runs (98 to 103 atoms): 698 to 1,223 s each on 16 vCPUs (AMD EPYC, Intel Xeon).", "HSE06 levels in VASP, 4 runs (98 to 101 atoms): 194 to 295 s each on 16 vCPUs (AMD EPYC, Intel Xeon).", "r²SCAN optical spectrum in VASP, 4 runs (98 to 101 atoms): 548 to 759 s each on 16 vCPUs (AMD EPYC)."]}